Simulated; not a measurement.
{"formula": "Nb2SiTe4", "space_group": "P2_1/c", "property": "band gap", "method": {"name": "HSE06, without phonons or spin–orbit coupling, but for the values that name the coupling", "program": "dft"}, "notes": ["HSE06's band edges were sought on its k-mesh, at points where the ground state's bands lie at or near their edges, and where its own levels pointed to a narrower gap. So a place that symmetry doesn't fix is usually taken from those bands, and is only rough.", "The change that spin–orbit coupling makes to the gap is from HSE06 made self-consistent with it.", "Coordinates of k are in the reciprocal axes of the conventional cell."], "caution": "The crystal's structure or ground state is in some doubt; see the notes after the results.", "values": {"band_gap_eV": 0.38, "gap_type": "indirect", "valence_top_at": "Γ", "conduction_bottom_at": "near k = (0, 0.25, 0)", "least_direct_gap_eV": 0.59, "least_direct_gap_at": "near k = (0, 0.16, 0)", "band_gap_with_spin_orbit_eV": 0.35, "least_direct_gap_with_spin_orbit_eV": 0.57}, "measured": ["Measured on Nb2SiTe4 (monoclinic layered, P21/c): band gap 0.3 eV (single crystal, 77 K, ARPES).", "Measured on Nb2SiTe4 (monoclinic layered, P21/c): band gap 0.39 eV (77 K, scanning tunnelling spectroscopy)."], "structure": {"cell": {"a": 6.36, "b": 7.924, "c": 15.003, "beta": 106.88}, "sites": [["Nb", "4e", 0.1466, 0.0367, 0.2497], ["Nb", "4e", 0.3536, 0.7124, 0.2501], ["Si", "4e", 0.2499, 0.1255, 0.7503], ["Te", "4e", 0.0631, 0.2347, 0.881], ["Te", "4e", 0.1156, 0.733, 0.8808], ["Te", "4e", 0.3845, 0.5176, 0.6188], ["Te", "4e", 0.4362, 0.017, 0.6193]], "relaxed_in": "r²SCAN+rVV10", "starting_structure": "a calculated one from the Materials Project"}, "ground_state": {"method": "r²SCAN+rVV10", "program": "dft", "energy_above_hull_meV_per_atom": 0, "band_gap_eV": 0.18, "band_gap_with_spin_orbit_eV": 0.18, "magnetic_order": "none"}, "notes_on_the_results": {"notes": ["At their nearest, the two edges' k-points lie 0.20 Å⁻¹ apart.", "The coupling changes the ground state's gap, and its direct gaps on average, by so little that the bands are taken not to be inverted by it.", "The remaining notes are on the crystal's structure and ground state.", "The ground state's band edges weren't searched for again with spin–orbit coupling, so its gap with that may be too wide."], "on_the_method": {"known_error": "In our tests on 27 semiconductors to which it gave under 1 eV, HSE06 missed the measured gap by 0.2 eV on average."}}, "run_times": {"this_property": ["HSE06 single point with band energies, 6 runs (28 atoms): from 61 s (16 k-points, bands at 5 k-points) to 2.6 min (16 k-points, bands at 9 k-points) on 32 vCPUs, summing to 9.0 min.", "HSE06 single point with band energies, 3 runs (28 atoms, 9 k-points): from 98 s (bands at 6 k-points) to 2.3 min (bands at 11 k-points) on 16 vCPUs (AMD EPYC), summing to 5.9 min.", "HSE06 single point, 2 runs (28 atoms): 3.8 min (18 k-points) and 3.9 min (16 k-points) on 32 vCPUs (AMD EPYC).", "HSE06 single point (28 atoms, 9 k-points): 2.9 min on 16 vCPUs (AMD EPYC).", "HSE06+SOC single point with band energies, 3 runs (28 atoms, 18 k-points): from 29 min (bands at 12 k-points) to 48 min (bands at 11 k-points) on 16 vCPUs, summing to 1.9 h.", "Together these used 42 vCPU-hours."]}}